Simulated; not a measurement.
{"formula": "Bi2O2Se", "space_group": "I4/mmm", "property": "relaxed structure and ground state", "method": {"name": "r²SCAN", "program": "VASP 6.6.1", "in_general": "The crystal is relaxed with density functional theory in VASP, a plane-wave PAW code, using r²SCAN, a meta-GGA functional, with spin. DFT starts from a learned potential's guess (PET-MAD or PET-OMat) where that lies near the starting structure, and from the starting structure too where the guess goes far. A few collinear magnetic orders are tried wherever a moment survives, and the relaxation keeps the starting symmetry unless such an order lowers it. All this is at 0 K, for perfectly ordered crystals, without zero-point energy, spin–orbit coupling, a Hubbard U or long-range dispersion forces. VASP gives the energies, forces and stresses, and our own optimiser moves the atoms and the cell, with the stress corrected for the finite cutoff.", "caveats": ["Spin–orbit coupling, which is left out, may narrow or close this gap. In our tests on 266 insulators with bismuth, pooled over methods from PBE and r²SCAN to hybrids and G₀W₀, it took 0.45 eV off the gap in the median, and up to 1.7."]}, "values": {"volume_Å3_per_atom": 18.65, "density_g_per_cm3": 9.42, "formation_energy_eV_per_atom": -1.046, "cohesive_energy_eV_per_atom": 3.58, "band_gap_eV": 0.83, "least_direct_gap_eV": 1.77, "magnetic_order": "none"}, "structure": {"cell": {"a": 3.895, "c": 12.293}, "sites": [["Bi", "4e", 0, 0, 0.3525], ["O", "4d", 0, 0.5, 0.25], ["Se", "2a", 0, 0, 0]], "relaxed_in": "r²SCAN", "starting_structure": "a calculated one from the Materials Project", "before_relaxation": {"space_group": "I4/mmm", "cell": {"a": 3.891, "c": 12.249}, "sites": [["Bi", "4e", 0, 0, 0.3527], ["O", "4d", 0, 0.5, 0.25], ["Se", "2a", 0, 0, 0]]}}, "notes_on_the_results": {"notes": ["Relaxed Bi₂O₂Se: space group I4/mmm, 5 atoms in the primitive cell, 18.65 Å³ per atom, 9.42 g/cm³", "Neighbours: Bi has 4 O at 2.32 Å and 4 Se at 3.30 Å. O has 4 Bi at 2.32 Å. Se has 8 Bi at 3.30 Å. The shortest Bi–Bi distance is 3.63 Å.", "Formation energy: −1.046 eV per atom, from rhombohedral Bi (space group R-3m), O₂ molecules and trigonal Se (space group P3_121).", "Magnetism: no moments survive from a start with parallel spins.", "Band gap (r²SCAN): 0.83 eV, indirect, from the zone-boundary point k = (0.5, 0, 0.5) to Γ. The least direct gap is 1.77 eV, at Γ. Spin–orbit coupling, which is left out, may narrow or close this gap. In our tests on 266 insulators with bismuth, pooled over methods from PBE and r²SCAN to hybrids and G₀W₀, it took 0.45 eV off the gap in the median, and up to 1.7. Here k is in the reciprocal axes of the conventional cell."]}, "run_times": {"this_calculation": ["VASP, r²SCAN single point (5 atoms, 75 k-points, spin-polarised, light settings): 57 s on 4 vCPUs (AMD EPYC).", "The learned potential PET-OMat, finite-difference Hessian to precondition DFT's relaxation, 2 runs (5 atoms): 7 to 9 s each on 4 vCPUs (AMD EPYC).", "VASP, r²SCAN relaxation, 2 runs (5 atoms, 3 steps): 2.1 min (100 k-points) and 2.5 min (243 k-points) on 4 vCPUs (AMD EPYC).", "VASP, r²SCAN single point with band energies (5 atoms, 243 k-points, bands at 148 k-points): 2.9 min on 4 vCPUs (AMD EPYC).", "Together these used 35 vCPU-minutes."]}}